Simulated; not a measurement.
{"formula": "Mg2RhPt", "space_group": "P4/mmm", "property": "Bader charges", "method": {"name": "r²SCAN, with Bader's analysis of the density", "program": "our DFT code", "known_error": "In our tests on over 100 crystals, our DFT code's and VASP's mean charges of an element differed by 0.01 e in the median, and by about 0.3 e at most, in perchlorates, where our DFT code's match a calculation with all the electrons."}, "notes": ["A Bader charge is not an oxidation state: in a salt it's usually smaller, and in an alloy it also counts how the atoms share the space.", "Our own script averages the atoms' charges, and gives any maximum of the density on a bond between two like atoms of a non-metal or metalloid to those atoms.", "Electrons between the atoms, as in an electride, count as an atom's unless the density has a maximum there.", "The values leave out spin–orbit coupling."], "values": {"mean_charges_e": {"Mg": 1.61, "Rh": -1.57, "Pt": -1.64}, "mean_basin_volumes_Å3": {"Mg": 5.1, "Rh": 24.1, "Pt": 25.8}}, "structure": {"cell": {"a": 3.115, "c": 6.189}, "sites": [["Mg", "2g", 0, 0, 0.2433], ["Rh", "1c", 0.5, 0.5, 0], ["Pt", "1d", 0.5, 0.5, 0.5]], "relaxed_in": "r²SCAN", "starting_structure": "a calculated one from the Open Quantum Materials Database"}, "ground_state": {"method": "r²SCAN", "program": "our DFT code", "energy_above_hull_meV_per_atom": 28, "magnetic_order": "none"}, "notes_on_the_results": {"notes": ["The remaining notes are on the crystal's structure and ground state.", "The crystal lies 28 meV per atom above another structure of this formula, one from the Materials Project in space group Fm-3m."]}, "run_times": {"this_property": ["Our DFT code, r²SCAN single point with Bader charges (4 atoms, 3,388 k-points): 20 s on 4 vCPUs (Intel Xeon)."]}}